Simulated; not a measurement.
{"material": "amorphous Zr₄₀Hf₃₂Al₂₈ oxide", "family": "amorphous high-κ oxides", "design": {"base": "Al", "second": "Hf", "second_percent": 32, "third": "Zr", "third_percent": 40, "fourth": null, "fourth_percent": 0, "nitrogen": 0}, "nominal_atomic_percent": {"Al": 9.79, "Hf": 11.19, "O": 65.03, "Zr": 13.99}, "method": "One cell of this glass, which learned potentials quenched from the melt and DFT then relaxed. One cell's values scatter about the glass's. Springs kept the hot anions from pairing. So fast a quench leaves more disorder than a real glass has, and the composition may really crystallise or unmix. VASP then calculated the cells in r²SCAN+rVV10 at one k-point, without spin. A cell counts as relaxed if no force is over 0.15 eV/Å. A learned potential proposes how the ions follow a strain or a field, and directions in which it slides are pinned. That can leave one cell's modulus a fifth too high. The moduli are Voigt's averages, an upper bound. Neighbours are counted within 1.32 times the cation's usual distance to its three nearest anions, and their means are over the cations. The mean bond length averages each kind of bond's median. The formation energy is from the elements' crystals and molecules, whose runs had their own cutoff and k-meshes, with no correction. The electrons' responses are plain r²SCAN's. The spectrum is of independent electrons on a finer mesh, with the empty bands raised by HSE06's shift. Tauc's line is fitted where α is 30,000 to 200,000 per cm, and no gap is given where it ends well below the cells' lowest transitions. The index is at 633 nm, from ε∞ in a finite field, with that spectrum's dispersion.", "check_against_measurements": {"summary": "Against measurements on dense films and bulk glasses of oxides and oxynitrides, this method's mean error, and its root-mean-square error in a change, were: density 1% low and 5% (45 cases); Young's modulus 18% low and 21% (29 cases); index 1% high and 3% (34 cases); dielectric constant κ 3% low and 37% (76 cases); Tauc gap 13% low and 23% (31 cases, and 1 with no value). Over amorphous materials of all sorts, they were 1% high and 2% for 50 bond lengths, and 1% high and 13% for 53 coordination numbers. No formation energy or thermal conductivity was compared.", "properties": {"density": {"bar": "met", "least_change_taken_as_resolved": "12%"}, "Young's modulus": {"bar": "missed, with an error in a change of 21% (23% among films), against a bar of 11% and 64% for predicting no change", "least_change_taken_as_resolved": "26%"}, "refractive index": {"bar": "missed, with an error in a change of 4.1% among films, against a bar of 3.5% and 19% for predicting no change", "least_change_taken_as_resolved": "7%"}, "dielectric constant κ": {"bar": "missed, with an error in a change of 37% (45% among films), against a bar of 15% and 90% for predicting no change", "least_change_taken_as_resolved": "57%"}, "Tauc gap": {"bar": "missed, with an error in a change of 23%, against a bar of 9% and 39% for predicting no change", "least_change_taken_as_resolved": "26%"}, "mean bond length": {"bar": "missed, with an error in a change of 2.7% among films, against a bar of 2% and 22% for predicting no change", "least_change_taken_as_resolved": "4%"}, "mean coordination number": {"bar": "missed, with an error in a change of 13% (15% among films), against a bar of 10% and 69% for predicting no change", "least_change_taken_as_resolved": "17%"}}}, "known_limit": "In the comparison with measurements, five of nine films with much La or Zr had a calculated κ of 1.6 to 1.8 times the measured one, though two of LaLuO₃ had a third too little. So a rise in κ that comes from adding either may not be real.", "atoms_in_the_cell": {"Al": 10, "Hf": 11, "O": 65, "Zr": 14}, "density_g_per_cm3": 6.468, "youngs_modulus_gpa": 153.668, "mean_coordination": 6.057, "mean_bond_length_angstrom": 2.063, "formation_energy_ev_per_atom": -3.56, "static_dielectric_constant": 20.46, "refractive_index": 2.066, "tauc_gap_ev": 5.357, "bulk_modulus_gpa": 132.406, "shear_modulus_gpa": 58.806, "electronic_dielectric_constant": 4.146, "hse06_gap_between_levels_at_gamma_ev": 5.277, "failures": [], "structure_from_the_learned_potential": {"cubic_cell_side_angstrom": 10.546, "positions_angstrom": {"Al": [[10.405, 9.507, 9.953], [9.975, 9.654, 4.132], [1.214, 1.917, 10.256], [6.219, 2.638, 1.016], [8.155, 5.76, 7.216], [5.064, 6.168, 5.222], [3.198, 4.119, 6.401], [2.397, 8.292, 5.104], [2.787, 5.678, 3.709], [10.431, 4.193, 7.466]], "Hf": [[10.118, 6.452, 4.639], [7.638, 4.444, 3.87], [1.714, 10.218, 2.275], [1.726, 4.675, 9.371], [5.489, 5.57, 1.649], [4.533, 2.366, 8.898], [7.652, 7.827, 9.742], [7.029, 8.19, 3.706], [5.306, 9.125, 6.834], [7.761, 2.769, 6.779], [8.554, 9.466, 6.744]], "O": [[1.401, 9.232, 0.388], [6.726, 1.249, 2.098], [4.724, 3.353, 1.812], [8.268, 6.433, 3.663], [10.222, 9.795, 2.373], [4.586, 5.245, 6.659], [4.703, 7.644, 7.924], [9.792, 2.899, 6.315], [0.749, 0.434, 9.297], [1.237, 9.11, 4.047], [6.822, 10.169, 5.762], [3.473, 0.821, 1.79], [9.793, 4.452, 3.964], [9.912, 0.202, 5.555], [4.499, 6.47, 10.481], [3.707, 9.416, 5.57], [2.893, 1.466, 9.636], [8.979, 10.477, 10.375], [0.546, 2.912, 8.754], [7.359, 4.76, 5.997], [3.648, 4.25, 8.935], [8.603, 7.495, 7.521], [4.359, 0.143, 7.801], [5.907, 3.94, 10.096], [3.239, 8.791, 2.165], [8.609, 0.954, 7.701], [5.97, 7.416, 2.271], [3.475, 6.899, 4.751], [5.739, 5.283, 3.833], [8.116, 10.004, 3.406], [7.91, 2.3, 0.095], [1.49, 3.429, 2.973], [1.485, 6.063, 0.346], [9.363, 1.915, 3.324], [6.721, 9.376, 0.224], [1.945, 7.931, 8.828], [8.576, 4.124, 8.175], [6.1, 7.608, 5.446], [7.105, 4.087, 1.926], [6.396, 2.071, 8.07], [4.558, 1.551, 4.39], [1.698, 4.651, 7.174], [1.076, 7.424, 5.974], [6.995, 6.035, 8.573], [4.006, 9.153, 10.285], [3.883, 2.56, 6.932], [9.133, 8.317, 5.015], [1.864, 10.371, 7.084], [1.916, 1.106, 3.903], [9.819, 5.629, 6.429], [5.496, 1.235, 10.427], [10.539, 5.549, 8.783], [3.157, 4.186, 4.616], [1.109, 6.2, 3.346], [5.564, 9.679, 3.289], [0.523, 1.25, 1.216], [9.578, 7.914, 10.001], [10.171, 9.381, 7.969], [7.246, 2.562, 4.838], [1.495, 2.115, 6.108], [7.025, 9.366, 8.218], [3.478, 5.853, 2.127], [1.692, 3.511, 0.428], [9.567, 4.463, 0.841], [7.301, 6.252, 0.429]], "Zr": [[7.273, 0.6, 9.459], [0.208, 1.053, 7.359], [9.012, 0.787, 1.748], [5.01, 9.985, 1.336], [7.976, 4.445, 10.214], [2.864, 7.57, 0.623], [3.141, 0.922, 5.881], [0.294, 2.55, 4.408], [0.653, 4.793, 1.753], [3.382, 2.5, 2.971], [6.487, 0.788, 4.052], [2.669, 9.972, 8.98], [5.008, 5.822, 8.649], [0.283, 7.342, 7.847]]}}, "structure_relaxed_by_dft": {"cubic_cell_side_angstrom": 10.532, "positions_angstrom": {"Al": [[10.387, 9.493, 9.937], [9.971, 9.636, 4.127], [1.216, 1.908, 10.248], [6.212, 2.629, 1.006], [8.139, 5.761, 7.198], [5.075, 6.148, 5.224], [3.188, 4.108, 6.398], [2.402, 8.272, 5.098], [2.793, 5.667, 3.705], [10.41, 4.191, 7.455]], "Hf": [[10.105, 6.451, 4.629], [7.639, 4.436, 3.855], [1.72, 10.192, 2.275], [1.714, 4.664, 9.366], [5.482, 5.571, 1.641], [4.528, 2.365, 8.891], [7.628, 7.82, 9.715], [7.012, 8.183, 3.699], [5.307, 9.111, 6.831], [7.747, 2.768, 6.768], [8.551, 9.464, 6.725]], "O": [[1.386, 9.205, 0.403], [6.719, 1.236, 2.085], [4.725, 3.35, 1.805], [8.262, 6.436, 3.644], [10.208, 9.788, 2.375], [4.584, 5.227, 6.659], [4.718, 7.632, 7.932], [9.782, 2.901, 6.301], [0.76, 0.425, 9.291], [1.236, 9.091, 4.045], [6.815, 10.167, 5.758], [3.468, 0.806, 1.788], [9.786, 4.46, 3.96], [9.904, 0.218, 5.532], [4.489, 6.462, 10.462], [3.702, 9.397, 5.575], [2.891, 1.465, 9.631], [8.975, 10.479, 10.353], [0.539, 2.9, 8.741], [7.348, 4.774, 5.969], [3.631, 4.24, 8.925], [8.585, 7.493, 7.508], [4.357, 0.138, 7.801], [5.892, 3.929, 10.064], [3.233, 8.763, 2.18], [8.599, 0.958, 7.68], [5.937, 7.435, 2.256], [3.484, 6.881, 4.754], [5.745, 5.29, 3.814], [8.101, 9.983, 3.395], [7.893, 2.303, 0.087], [1.491, 3.426, 2.982], [1.477, 6.047, 0.349], [9.312, 1.943, 3.311], [6.718, 9.366, 0.217], [1.939, 7.914, 8.818], [8.561, 4.117, 8.149], [6.098, 7.594, 5.451], [7.099, 4.085, 1.905], [6.382, 2.068, 8.047], [4.554, 1.546, 4.375], [1.686, 4.652, 7.174], [1.079, 7.415, 5.967], [7.0, 6.022, 8.565], [3.999, 9.136, 10.283], [3.873, 2.552, 6.928], [9.128, 8.312, 5.017], [1.862, 10.358, 7.07], [1.904, 1.1, 3.901], [9.807, 5.629, 6.42], [5.489, 1.233, 10.413], [10.508, 5.54, 8.786], [3.164, 4.179, 4.614], [1.121, 6.197, 3.344], [5.547, 9.67, 3.313], [0.529, 1.243, 1.219], [9.551, 7.908, 9.98], [10.159, 9.375, 7.96], [7.224, 2.572, 4.834], [1.502, 2.128, 6.103], [7.019, 9.354, 8.202], [3.473, 5.839, 2.122], [1.684, 3.498, 0.437], [9.557, 4.445, 0.842], [7.273, 6.246, 0.428]], "Zr": [[7.265, 0.602, 9.436], [0.215, 1.059, 7.359], [8.995, 0.787, 1.743], [5.015, 9.949, 1.344], [7.973, 4.442, 10.204], [2.851, 7.555, 0.627], [3.137, 0.922, 5.861], [0.281, 2.534, 4.405], [0.65, 4.787, 1.767], [3.376, 2.496, 2.953], [6.487, 0.795, 4.049], [2.681, 9.958, 8.96], [5.009, 5.792, 8.648], [0.276, 7.328, 7.835]]}}, "run_times": ["melt and quench on the learned potential PET-MAD-S 1.6 (with VASP's single points, to correct its pressure), 6 runs (100 to 103 atoms): 8,563 to 9,561 s each on 4 vCPUs (AMD EPYC).", "r²SCAN+rVV10 relaxation in VASP, 6 runs (100 to 103 atoms): 291 to 661 s each on 16 vCPUs (AMD EPYC, Intel Xeon).", "r²SCAN response to a field in VASP, 4 runs (100 to 103 atoms): 1,400 to 1,988 s each on 16 vCPUs (AMD EPYC).", "r²SCAN+rVV10 force constants in VASP, 4 runs (100 to 103 atoms): 592 to 829 s each on 16 vCPUs (AMD EPYC, Intel Xeon).", "r²SCAN+rVV10 elastic constants in VASP, 6 runs (100 to 103 atoms): 756 to 1,063 s each on 16 vCPUs (AMD EPYC, Intel Xeon).", "HSE06 levels in VASP, 4 runs (100 to 103 atoms): 240 to 320 s each on 16 vCPUs (AMD EPYC).", "r²SCAN optical spectrum in VASP, 4 runs (100 to 103 atoms): 515 to 825 s each on 16 vCPUs (AMD EPYC, Intel Xeon)."]}